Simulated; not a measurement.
{"material": "amorphous SiO₂/largely crystalline HfO₂ with an oxide layer of 75% Al and 25% Sc", "family": "dipole layers between amorphous silica and largely crystalline hafnia", "design": {"dopant": "Sc", "codopant": "Al", "share": 75}, "added_cations_1e14_per_cm2": {"Al": 5.44, "Sc": 1.81}, "method": "Learned potentials made this structure. NEP89 quenched the two films, and PET-MAD relaxed them, and then, with every mass set to 25 u, melted the middle of the stack at 5000 K, held it at 3200 K for 4.5 ps, cooled it to 1400 K in 9 ps and then to 100 K, and relaxed it. r²SCAN at 500 eV (PAW, Γ point, dipole correction) then relaxed it for up to 12 steps, towards 0.12 eV/Å. Atoms tagged 0 stayed where the potentials put them, and those tagged 2 moved as one body. The undoped stacks' and crystalline oxides' values were calculated beforehand in the DFT code, with the same PAW files. A threshold shift is the vacuum step of a blank, which is the same stack with a layer of HfO₂, less this stack's.", "check_against_measurements": "This method missed its check: for six elements, differences between mean shifts were 0.32 V off, where 0.25 was allowed and predicting no change gives 0.44. That supports a large change's direction, and not its size. The other quantities are unchecked. Measured with Al alone, in other stacks: +40 mV for each 10¹⁴/cm² (Suarez-Segovia et al., IEEE Electron Device Letters), and +0.12 V for 0.56 nm of its oxide (Zheng et al., IEEE Transactions on Electron Devices, 2022). Measured with Sc alone, in other stacks: −0.05 V for a whole film of its oxide, with fixed charge taken out (Adachi et al., ECS Transactions 11(4), 157, 2007).", "limits": "There is no silicon channel, gate metal or fixed charge, and the layer was put at the interface by hand. The potentials have no explicit long-range electrostatics. PET-MAD's energies favour large dipoles more than r²SCAN's do, so it probably exaggerates differences between layers. The slab's free faces can set its gap. The melt's height is fixed by an assumed volume for each oxide, which the added thickness mostly repeats.", "note": "This is one small glass. Its step scatters from glass to glass by 0.6 to 1.2 V, depending on the layer, so only the mean of many is a prediction. A state's shares are as the DFT code divides it among the atoms, and another division would give other shares.", "zero_of_the_shifts": "The blank only adds HfO₂ to HfO₂, which should shift nothing, yet its vacuum step lies 0.26 ± 0.05 V from that of the stack with no layer, for an unknown cause. So the zero of these shifts is unsure by about that much, and those from the blank were mostly more negative than the measured ones.", "threshold_shift_of_all_cells_V": {"mean": 0.098, "standard_error": 0.076, "cells": 128, "mean_from_the_stack_with_no_layer": 0.363}, "r2SCAN": {"vacuum_step_hafnia_less_silica_eV": -2.389, "slab_gap_eV": 3.646, "highest_filled_state_shares": {"O": 0.95, "Si": 0.01, "Hf": 0.0, "Al": 0.04, "Sc": 0.0}, "lowest_empty_state_shares": {"O": 0.41, "Si": 0.0, "Hf": 0.58, "Al": 0.0, "Sc": 0.0}, "threshold_shift_V": 1.438, "largest_force_left_eV_per_angstrom": 0.075, "dopants": {"Al": {"effective_coordination_number": 3.91, "oxygen_bond_angstrom": 1.771, "share_of_its_oxygens_on_Si": 0.42, "share_of_its_oxygens_on_Hf": 0.42}, "Sc": {"effective_coordination_number": 4.79, "oxygen_bond_angstrom": 2.084, "share_of_its_oxygens_on_Si": 0.36, "share_of_its_oxygens_on_Hf": 0.64}}, "Si_O_Si_bridges": 42, "oxygens_on_one_Si": 12, "O_O_bonds": 0}, "structure_from_the_learned_potentials": {"cell_angstrom": [10.5, 10.5, 28.0], "elements": "O O O O Si O O Si O O O Si O O Si O O Si O O O O O O O O O O Si O Si O Si O O Si O Si O O O O Si O Si O O Si O O Si Si Si O O Si O O O O O Si Si O Si Si O Si Si Si O O O O O O O O O O Hf Hf Hf Hf Hf O Hf O O Hf Hf O O O O O O O O Hf O O O Hf Hf O Hf O O Hf Hf O Hf O O Hf O O O O O O Hf O O Hf Hf Hf O O Hf Hf Hf O Hf O O O O O O O O O O O O O Al O Al Al Sc Al Al O Al O O O O O O Sc", "tags": "01000010101100001000110010110110011101110110101010101000111111100011011021212121222121112212122222112212122111122221211112211211211122221111122111111111111111111111", "positions_angstrom": [[1.927, 1.31, 7.401], [7.843, 9.292, 12.243], [3.949, 4.829, 5.63], [0.362, 1.265, 5.28], [1.901, 1.433, 5.768], [4.692, 8.739, 5.146], [6.219, 6.698, 11.828], [2.369, 4.428, 5.76], [9.644, 0.41, 13.955], [0.579, 6.617, 7.204], [8.341, 5.288, 11.742], [2.524, 5.652, 11.803], [9.398, 4.539, 6.981], [5.057, 4.369, 7.831], [8.849, 8.543, 5.826], [2.846, 0.21, 5.254], [1.4, 1.246, 12.738], [0.757, 1.27, 8.518], [10.086, 7.746, 5.105], [2.122, 8.178, 5.625], [9.42, 0.699, 11.38], [0.93, 2.578, 9.399], [7.41, 8.107, 5.193], [7.438, 3.297, 8.206], [5.326, 2.596, 9.695], [5.612, 6.641, 6.44], [4.851, 7.999, 9.363], [2.366, 8.504, 10.123], [5.364, 5.053, 6.4], [10.104, 3.436, 11.405], [3.535, 4.255, 14.376], [6.166, 9.104, 7.264], [8.04, 3.655, 6.729], [4.061, 1.227, 11.451], [0.157, 5.032, 9.324], [8.78, 8.256, 9.044], [9.86, 1.13, 7.713], [0.021, 0.422, 12.57], [5.519, 8.31, 14.267], [2.026, 4.271, 11.122], [2.357, 2.89, 5.207], [8.128, 9.645, 9.604], [7.244, 6.046, 10.792], [6.804, 4.389, 5.919], [9.134, 4.107, 12.471], [1.598, 4.3, 7.216], [4.234, 8.706, 11.923], [5.981, 8.136, 5.956], [6.747, 0.885, 11.07], [1.528, 5.65, 5.005], [5.268, 1.155, 10.413], [9.491, 1.085, 6.126], [6.07, 3.776, 8.947], [8.904, 10.156, 5.674], [3.611, 9.394, 7.452], [0.962, 7.053, 5.687], [3.52, 5.259, 13.077], [10.28, 8.19, 9.683], [7.959, 7.011, 9.688], [0.932, 0.045, 9.538], [6.452, 4.916, 9.989], [8.016, 10.386, 11.064], [3.81, 7.923, 10.611], [8.875, 8.168, 7.4], [4.966, 9.235, 8.343], [0.256, 5.11, 7.719], [3.558, 6.337, 10.793], [0.695, 3.849, 10.312], [3.306, 9.262, 5.852], [0.926, 9.136, 10.286], [5.085, 0.067, 9.231], [8.444, 2.309, 5.906], [2.567, 6.567, 22.933], [2.59, 0.142, 19.322], [2.563, 1.318, 22.936], [3.81, 2.695, 14.004], [6.064, 9.007, 22.991], [7.459, 3.273, 18.045], [4.312, 1.357, 20.981], [2.588, 7.607, 18.543], [9.565, 5.196, 21.461], [4.315, 2.61, 22.565], [0.816, 7.859, 22.563], [8.35, 1.8, 14.834], [7.814, 7.86, 22.563], [4.846, 2.493, 17.242], [9.279, 4.322, 17.532], [9.608, 0.129, 19.33], [7.814, 1.36, 20.98], [0.815, 2.609, 22.564], [0.905, 1.262, 18.777], [2.565, 9.008, 22.995], [0.523, 0.26, 17.16], [0.816, 4.081, 21.175], [0.811, 1.358, 20.979], [2.565, 3.759, 22.993], [9.564, 6.564, 22.933], [7.812, 6.609, 20.978], [6.664, 2.829, 15.437], [9.534, 9.494, 17.464], [6.063, 6.566, 22.933], [9.565, 3.755, 22.986], [7.932, 8.678, 18.655], [2.567, 10.446, 21.466], [7.541, 8.851, 14.124], [6.064, 1.317, 22.936], [6.065, 5.196, 21.462], [0.951, 4.794, 17.664], [2.518, 2.498, 18.356], [7.572, 6.71, 18.821], [4.22, 1.12, 18.604], [7.814, 9.333, 21.175], [6.065, 10.446, 21.465], [9.565, 9.004, 22.986], [6.065, 3.758, 22.99], [8.065, 1.609, 18.912], [4.313, 6.607, 20.976], [8.035, 8.842, 16.119], [8.001, 0.603, 17.204], [5.688, 7.738, 18.008], [6.035, 5.52, 19.398], [4.314, 4.08, 21.176], [4.314, 7.858, 22.563], [9.385, 5.581, 19.219], [8.335, 2.944, 13.241], [7.815, 2.61, 22.564], [6.502, 9.506, 17.409], [5.944, 4.137, 16.814], [4.315, 9.331, 21.176], [4.111, 5.038, 17.494], [4.234, 6.588, 18.837], [0.948, 6.54, 18.825], [9.566, 10.446, 21.463], [0.819, 9.332, 21.177], [2.565, 5.195, 21.463], [7.814, 4.082, 21.174], [6.13, 0.373, 19.182], [10.363, 7.796, 17.844], [9.887, 5.614, 15.964], [7.543, 5.552, 17.157], [2.62, 5.221, 19.446], [9.565, 1.314, 22.936], [0.814, 6.607, 20.979], [2.438, 8.356, 14.053], [3.964, 0.229, 14.038], [10.011, 4.89, 13.644], [4.916, 4.872, 15.047], [4.756, 10.47, 16.973], [3.168, 1.365, 12.918], [6.854, 0.302, 14.706], [0.987, 7.992, 13.23], [2.596, 4.193, 17.975], [5.667, 6.382, 13.636], [3.962, 9.025, 13.619], [9.24, 6.36, 14.513], [1.304, 6.578, 12.243], [0.353, 4.323, 15.17], [7.542, 6.698, 14.284], [0.616, 9.376, 11.973], [2.102, 4.301, 15.154], [9.756, 3.038, 15.834], [9.847, 2.668, 18.714], [9.908, 7.881, 14.031], [5.144, 1.308, 15.318]]}, "structure_after_r2SCAN": {"cell_angstrom": [10.5, 10.5, 28.0], "elements": "O O O O Si O O Si O O O Si O O Si O O Si O O O O O O O O O O Si O Si O Si O O Si O Si O O O O Si O Si O O Si O O Si Si Si O O Si O O O O O Si Si O Si Si O Si Si Si O O O O O O O O O O Hf Hf Hf Hf Hf O Hf O O Hf Hf O O O O O O O O Hf O O O Hf Hf O Hf O O Hf Hf O Hf O O Hf O O O O O O Hf O O Hf Hf Hf O O Hf Hf Hf O Hf O O O O O O O O O O O O O Al O Al Al Sc Al Al O Al O O O O O O Sc", "tags": "01000010101100001000110010110110011101110110101010101000111111100011011021212121222121112212122222112212122111122221211112211211211122221111122111111111111111111111", "positions_angstrom": [[1.927, 1.31, 7.401], [7.82, 9.255, 12.151], [3.949, 4.829, 5.63], [0.362, 1.265, 5.28], [1.901, 1.433, 5.768], [4.692, 8.739, 5.146], [6.182, 6.745, 11.768], [2.369, 4.428, 5.76], [9.638, 0.376, 13.882], [0.579, 6.617, 7.204], [8.288, 5.306, 11.724], [2.48, 5.628, 11.751], [9.398, 4.539, 6.981], [5.057, 4.369, 7.831], [8.849, 8.543, 5.826], [2.846, 0.21, 5.254], [1.364, 1.255, 12.649], [0.757, 1.27, 8.518], [10.086, 7.746, 5.105], [2.122, 8.178, 5.625], [9.403, 0.668, 11.317], [0.959, 2.571, 9.396], [7.41, 8.107, 5.193], [7.438, 3.297, 8.206], [5.324, 2.605, 9.705], [5.612, 6.641, 6.44], [4.841, 8.012, 9.384], [2.333, 8.465, 10.043], [5.364, 5.053, 6.4], [9.964, 3.383, 11.292], [3.522, 4.204, 14.263], [6.166, 9.104, 7.264], [8.04, 3.655, 6.729], [4.038, 1.157, 11.397], [0.162, 5.032, 9.325], [8.751, 8.264, 9.024], [9.86, 1.13, 7.713], [0.008, 0.398, 12.497], [5.439, 8.261, 14.25], [1.916, 4.217, 11.208], [2.357, 2.89, 5.207], [8.082, 9.656, 9.542], [7.209, 6.065, 10.752], [6.804, 4.389, 5.919], [9.05, 4.07, 12.394], [1.598, 4.3, 7.216], [4.062, 8.508, 11.972], [5.981, 8.136, 5.956], [6.731, 0.884, 11.067], [1.528, 5.65, 5.005], [5.265, 1.152, 10.384], [9.491, 1.085, 6.126], [6.066, 3.774, 8.938], [8.904, 10.156, 5.674], [3.611, 9.394, 7.452], [0.962, 7.053, 5.687], [3.521, 5.259, 12.999], [10.235, 8.196, 9.69], [7.933, 7.011, 9.648], [0.931, 0.038, 9.531], [6.426, 4.915, 9.982], [7.992, 10.379, 11.004], [3.741, 7.84, 10.565], [8.875, 8.168, 7.4], [4.966, 9.235, 8.343], [0.256, 5.11, 7.719], [3.47, 6.243, 10.651], [0.639, 3.823, 10.302], [3.306, 9.262, 5.852], [0.912, 9.12, 10.255], [5.108, 0.08, 9.195], [8.444, 2.309, 5.906], [2.557, 6.47, 22.771], [2.571, 0.05, 19.174], [2.553, 1.221, 22.774], [3.797, 2.654, 13.882], [6.054, 8.91, 22.83], [7.453, 3.188, 17.928], [4.302, 1.26, 20.82], [2.575, 7.514, 18.426], [9.555, 5.099, 21.3], [4.305, 2.514, 22.404], [0.806, 7.762, 22.401], [8.318, 1.73, 14.737], [7.804, 7.763, 22.401], [4.843, 2.418, 17.152], [9.259, 4.228, 17.399], [9.604, 0.025, 19.166], [7.804, 1.263, 20.819], [0.805, 2.512, 22.402], [0.894, 1.16, 18.601], [2.555, 8.911, 22.833], [0.509, 0.177, 16.982], [0.806, 3.984, 21.013], [0.801, 1.262, 20.818], [2.555, 3.662, 22.831], [9.554, 6.467, 22.772], [7.802, 6.513, 20.817], [6.631, 2.744, 15.342], [9.526, 9.404, 17.292], [6.053, 6.469, 22.771], [9.555, 3.658, 22.825], [7.915, 8.594, 18.486], [2.557, 10.349, 21.305], [7.477, 8.762, 14.002], [6.054, 1.22, 22.774], [6.055, 5.099, 21.3], [0.938, 4.697, 17.502], [2.49, 2.394, 18.171], [7.556, 6.626, 18.663], [4.209, 1.019, 18.454], [7.804, 9.236, 21.014], [6.055, 10.349, 21.304], [9.555, 8.907, 22.825], [6.055, 3.661, 22.828], [8.06, 1.512, 18.752], [4.303, 6.51, 20.814], [8.023, 8.757, 15.971], [7.996, 0.529, 17.04], [5.676, 7.643, 17.869], [6.019, 5.414, 19.234], [4.304, 3.984, 21.014], [4.304, 7.761, 22.402], [9.376, 5.492, 19.075], [8.252, 2.91, 13.169], [7.805, 2.514, 22.402], [6.481, 9.41, 17.246], [5.93, 4.06, 16.7], [4.305, 9.234, 21.015], [4.079, 4.953, 17.338], [4.216, 6.492, 18.674], [0.939, 6.447, 18.661], [9.556, 10.349, 21.302], [0.809, 9.235, 21.015], [2.555, 5.099, 21.301], [7.804, 3.985, 21.012], [6.119, 0.264, 19.034], [10.351, 7.72, 17.72], [9.853, 5.559, 15.851], [7.53, 5.464, 17.015], [2.607, 5.106, 19.287], [9.555, 1.217, 22.774], [0.804, 6.51, 20.817], [2.307, 8.344, 14.155], [3.881, 0.17, 13.968], [9.97, 4.828, 13.546], [4.905, 4.795, 14.94], [4.736, 10.388, 16.832], [3.125, 1.318, 12.837], [6.814, 0.218, 14.598], [0.926, 7.976, 13.219], [2.577, 4.091, 17.81], [5.573, 6.355, 13.545], [3.836, 8.946, 13.648], [9.162, 6.287, 14.411], [1.309, 6.598, 12.216], [0.333, 4.28, 15.056], [7.457, 6.609, 14.211], [0.619, 9.359, 11.943], [2.084, 4.246, 15.025], [9.74, 2.975, 15.704], [9.836, 2.564, 18.567], [9.806, 7.819, 13.926], [5.115, 1.234, 15.194]]}, "run_times": ["melt and quench of 2 cells with the learned potential PET-MAD, 64 runs (164 atoms): 2,439 to 7,395 s each on 4 vCPUs (AMD EPYC, Intel Xeon).", "r²SCAN relaxation, 128 runs (164 atoms): 96 to 941 s each on 16 vCPUs (AMD EPYC, Intel Xeon).", "HSE06 single point, 4 runs (164 atoms): 360 to 808 s each on 16 vCPUs (AMD EPYC, Intel Xeon)."]}